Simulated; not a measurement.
{"formula": "YCu2", "space_group": "P6/mmm", "property": "electric field gradients and quadrupole couplings", "method": {"name": "r²SCAN", "program": "dft", "known_error": "In our tests on 74 crystals, 83 quadrupole couplings of various elements lay typically 10% from the measured ones, and within 25% four times in five, though small ones can be far off."}, "notes": ["The gradients are for atoms at rest. Vzz is the tensor's principal value of largest size. A coupling is the size of eQVzz/h, for the isotope's tabulated quadrupole moment Q (Stone, IAEA, INDC(NDS)-0833, 2021)."], "caution": "Some of these results are doubtful; see the notes after them.", "values": {"sites": {"Y": {"Vzz_1e21_V_per_m2": -3.0, "asymmetry": 0.0}, "Cu": {"Vzz_1e21_V_per_m2": 5.84, "asymmetry": 0.0, "Vzz_axis": "along c", "isotope": "63Cu", "quadrupole_coupling_size_MHz": 31.1, "highest_NQR_line_MHz": 15.5}}}, "structure": {"cell": {"a": 4.193, "c": 3.585}, "sites": [["Y", "1a", 0, 0, 0], ["Cu", "2d", "1/3", "2/3", 0.5]], "relaxed_in": "r²SCAN", "starting_structure": "a calculated one from the Open Quantum Materials Database"}, "ground_state": {"method": "r²SCAN", "program": "dft", "energy_above_hull_meV_per_atom": 9, "magnetic_order": "none"}, "notes_on_the_results": {"notes": ["By Löwdin's projections, Cu's d orbitals hold 9.74 electrons, and dxy + dx²−y² − (dxz + dyz)/2 − dz² is −0.01, with z along the axis of Vzz. These counts move charge from anions to cations, so they compare only between sites with like neighbours, and to about 0.03 electron. A positive imbalance makes Vzz more positive, but uneven p orbitals, which aren't counted, often outweigh it.", "At Y, a coarser mesh of k-points may change the gradient by up to a quarter, or by 0.04 × 10²¹ V/m² where it is small.", "The remaining notes are on the crystal's structure and ground state.", "The crystal lies 9 meV per atom above another structure of this formula, a measured one (COD 2310298) in space group Imma."]}, "run_times": {"this_property": ["r²SCAN single point with electric field gradients (3 atoms, 22,599 k-points): 14 s on 16 vCPUs (AMD EPYC).", "r²SCAN single point with electric field gradients (3 atoms, 9,200 k-points): 21 s on 4 vCPUs (AMD EPYC).", "r²SCAN single point (3 atoms, 4,608 k-points): 16 s on 4 vCPUs (AMD EPYC).", "Together these used 6.2 vCPU-minutes."]}}